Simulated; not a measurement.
{"formula": "PuScSn6", "space_group": "P4/mmm", "property": "relaxed structure and formation energy", "method": {"name": "r²SCAN", "program": "dft", "known_error": "On compounds of Pa to Cm in our tests, with or without rVV10, it missed over 50 measured formation enthalpies by 0.07 to 0.08 eV per atom and 147 volumes by 2.2% on average."}, "notes": ["A learned potential took the relaxation's first steps, and DFT finished it. No distortion of lower symmetry was looked for, except any that an order of spins or orbitals brings, so the crystal may be unstable against one.", "The values with spin–orbit coupling rest on a further run, with no atom moved and the spins started along c. All the others leave it out. With Pa to Cm we haven't tested the coupling's effect on the formation energy, which can differ much between functionals.", "The hull is built from a list of measured and predicted phases of these elements, in the same method. Most of those were relaxed by a learned potential and then loosely by DFT, which in a few left the potential's cell as it was.", "In our tests the cohesive energies of 22 transition metals missed by 0.4 eV per atom on average, and a compound carries its elements' errors in proportion.", "In our tests the cohesive energies of Th to Cm missed by up to 1 eV per atom.", "The density takes Pu's mass number as 244.", "The states at the Fermi level are averaged over about 0.1 eV.", "A label such as Sn1 counts that element's sites, in the structure's order.", "Our list of phases has no other structure of this formula, so none was compared.", "r²SCAN puts grey tin, the reference for Sn, about 0.1 eV per atom too far below white tin, the metal (against the real difference in Mehl et al., arXiv:2010.07168). So a metal's formation energy can be about 0.1 eV too high for each Sn atom, as our fit to measured intermetallics also finds, with a wide scatter. That changes its energy above the hull only where elemental Sn is a competing phase.", "A partly filled 5f shell has several states in r²SCAN, and a calculation can end in one that is up to 0.1 eV per atom above the lowest, with another gap and another ranking of the magnetic orders. In our tests, r²SCAN's volumes for metals with moments on plutonium ran from 6% too small to 10% too large.", "The moments on plutonium are the spins alone, without the orbital moment, which opposes the spin and is usually as large or larger. The real moments on plutonium, and their order, may be quite different, and in many such metals they vanish. With five 5f electrons plutonium's real moment is about 1 μB at most, and with six it is zero, so a larger spin here doesn't mean a larger real moment.", "Plutonium has no stable isotope, so this crystal is radioactive.", "DFT can miss strong correlation in the 5f bands of plutonium, so the real states at the Fermi level may be quite different.", "r²SCAN can give a metal moments that are too large, or that the real one lacks, and can choose the wrong order."], "values": {"formation_energy_eV_per_atom": -0.317, "energy_above_hull_meV_per_atom": 74, "cohesive_energy_eV_per_atom": 3.67, "band_gap_eV": 0.0, "states_at_fermi_level_per_eV_per_atom": 0.66, "unenhanced_sommerfeld_coefficient_mJ_per_K2_per_mol_of_atoms": 1.56, "density_g_per_cm3": 8.33, "volume_Å3_per_atom": 24.96, "magnetic_order": "antiferromagnetic", "kind_of_order_is_decided_in_this_method": true, "net_moment_μB_per_formula_unit": 0.0, "formation_energy_with_spin_orbit_eV_per_atom": -0.304, "band_gap_with_spin_orbit_eV": 0.0, "states_at_fermi_level_with_spin_orbit_per_eV_per_atom": 0.76, "dimensions_of_bonding": 3, "is_polar": false, "nearest_neighbours_Å": {"Sc–Sn": 3.21, "Sn–Sn": 3.21, "Pu–Sn": 3.31}, "neighbours": {"Pu": "12 Sn (8 at 3.31 and 4 at 3.32 Å) [cuboctahedron]", "Sc": "12 Sn (8 at 3.21 and 4 at 3.32 Å) [cuboctahedron]", "Sn1": "8 Sn at 3.31 Å and 4 Pu at 3.32 Å", "Sn2": "8 Sn at 3.21 Å and 4 Sc at 3.32 Å [cuboctahedron]", "Sn3": "2 Sc at 3.21 Å, 8 Sn (2 at 3.21, 2 at 3.31 and 4 at 3.32 Å) and 2 Pu at 3.31 Å [cuboctahedron]"}, "lowest_mixture_of_other_formulas": [{"formula": "PuSn3", "space_group": "Pm-3m", "share_of_atoms": 0.5, "formation_energy_eV_per_atom": -0.427, "structure_is_from": "the Materials Project"}, {"formula": "ScSn2", "space_group": "I4_1/amd", "share_of_atoms": 0.375, "formation_energy_eV_per_atom": -0.473, "structure_is_from": "the Materials Project"}, {"formula": "Sn", "share_of_atoms": 0.125}], "energy_above_that_mixture_meV_per_atom": 74}, "structure": {"cell": {"a": 4.698, "c": 9.046}, "sites": [["Pu", "1a", 0, 0, 0], ["Sc", "1b", 0, 0, 0.5], ["Sn", "1c", 0.5, 0.5, 0], ["Sn", "1d", 0.5, 0.5, 0.5], ["Sn", "4i", 0, 0.5, 0.2578]], "relaxed_in": "r²SCAN", "before_relaxation": {"source": "a calculated one from the Alexandria database", "space_group": "P4/mmm", "cell": {"a": 4.736, "c": 8.937}, "sites": [["Pu", "1a", 0, 0, 0], ["Sc", "1b", 0, 0, 0.5], ["Sn", "1c", 0.5, 0.5, 0], ["Sn", "1d", 0.5, 0.5, 0.5], ["Sn", "4i", 0, 0.5, 0.2558]]}}, "notes_on_the_results": {"notes": ["The formation energy is relative to distorted δ-Pu (not its usual form, antiferromagnetic in r²SCAN, unlike the real metal), hcp Sc (ferromagnetic in r²SCAN, unlike the real metal; the moments lower it by about 40 meV per atom) and grey Sn."]}, "run_times": {"relaxation_and_ground_state": ["The learned potential PET-OMat, first guess at the structure, which DFT may not use (8 atoms): 9 s on 4 vCPUs (AMD EPYC).", "r²SCAN single point, 7 runs (spin-polarised): from 19 s (8 atoms, 75 k-points) to 2.6 min (16 atoms, 108 k-points, light settings) on 4 vCPUs, summing to 6.5 min.", "r²SCAN single point, 6 runs (spin-polarised): from 30 s (16 atoms, 108 k-points, light settings) to 2.2 min (32 atoms, 96 k-points, light settings) on 16 vCPUs, summing to 5.8 min.", "r²SCAN relaxation (8 atoms, 192 k-points, spin-polarised, 7 steps): 76 s on 16 vCPUs (AMD EPYC).", "r²SCAN single point with band energies (16 atoms, 216 k-points, bands at 129 k-points, spin-polarised): 80 s on 16 vCPUs (AMD EPYC).", "r²SCAN single point with density of states (16 atoms, 54 k-points, 432-point k-mesh for the density of states, spin-polarised): 1.7 min on 16 vCPUs (AMD EPYC).", "r²SCAN+SOC single point with density of states (16 atoms, 54 k-points, 432-point k-mesh for the density of states): 7.8 min on 16 vCPUs (AMD EPYC).", "Together these used 5.2 vCPU-hours."]}}